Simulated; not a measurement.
{"formula": "CeZr2MoO8", "space_group": "Cmmm", "property": "relaxed structure and formation energy", "method": {"name": "r²SCAN+U (U = 1 eV on Ce and 2.7 eV on Mo)", "program": "dft", "known_error": "On oxides and halides of Ce and uranium in our tests, it missed measured formation enthalpies by 0.04 eV per atom on average."}, "notes": ["A learned potential took the relaxation's first steps, and DFT finished it. No distortion of lower symmetry was looked for, except any that an order of spins or orbitals brings, so the crystal may be unstable against one.", "The hull is built from a list of measured and predicted phases of these elements, in the same method. Most of those were relaxed by a learned potential and then loosely by DFT, which in a few left the potential's cell as it was.", "The energies of the metals with a U, and of O₂, F₂ and Cl₂, each have a shift that is fitted to measured formation enthalpies.", "A label such as O1 counts that element's sites, in the structure's order.", "Our list of phases has no other structure of this formula, so none was compared.", "Its gap is called direct or indirect in the zone of the magnetic cell, which is twice as large as the crystal's primitive cell and folds its bands.", "The gap in r²SCAN+U may be too narrow, but a U on Mo or W can also open a gap in a crystal that is really a metal.", "r²SCAN+U can choose the wrong magnetic order, or give one to a crystal that really has none."], "caution": "Some of these results are doubtful; see the notes after them.", "values": {"formation_energy_eV_per_atom": -3.255, "energy_above_hull_meV_per_atom": 120, "band_gap_eV": 1.2, "gap_is_direct": false, "least_direct_gap_eV": 1.22, "density_g_per_cm3": 5.72, "volume_Å3_per_atom": 13.22, "magnetic_order": "antiferromagnetic", "kind_of_order_is_decided_in_this_method": true, "net_moment_μB_per_formula_unit": 0.0, "dimensions_of_bonding": 3, "is_polar": false, "nearest_neighbours_Å": {"Mo–O": 2.05, "Zr–O": 2.08, "Ce–O": 2.2}, "neighbours": {"Ce": "6 O (2 at 2.20 and 4 at 2.27 Å) [CeO₆ octahedron, angles 75 to 105°]", "Zr": "6 O (2 at 2.08, 2 at 2.11 and 2 at 2.14 Å) [ZrO₆ octahedron, angles 73 to 102°]", "Mo": "6 O (4 at 2.05 and 2 at 2.06 Å) [MoO₆ octahedron, angles 85 to 95°]", "O1": "2 Zr at 2.11 Å and 1 Ce at 2.20 Å", "O2": "1 Mo at 2.06 Å and 2 Zr at 2.14 Å", "O3": "1 Mo at 2.05 Å, 1 Zr at 2.08 Å and 1 Ce at 2.27 Å"}, "shortest_distances_of_other_pairs_Å": {"Zr–Zr": 3.22, "Ce–Mo": 3.3, "Zr–Mo": 3.82, "Ce–Zr": 3.85}, "lowest_mixture_of_other_formulas": [{"formula": "ZrO2", "space_group": "P2_1/c", "share_of_atoms": 0.5, "formation_energy_eV_per_atom": -3.841, "structure_is_from": "the Materials Project"}, {"formula": "CeO2", "space_group": "Fm-3m", "share_of_atoms": 0.25, "formation_energy_eV_per_atom": -3.768, "structure_is_from": "the Materials Project"}, {"formula": "MoO2", "space_group": "P4_2/mnm", "share_of_atoms": 0.25, "formation_energy_eV_per_atom": -2.052, "structure_is_from": "the Materials Project"}], "energy_above_that_mixture_meV_per_atom": 120}, "structure": {"cell": {"a": 6.926, "b": 6.935, "c": 6.607}, "sites": [["Ce", "2a", 0, 0, 0], ["Zr", "4l", 0, 0.5, 0.2562], ["Mo", "2d", 0, 0, 0.5], ["O", "4i", 0, 0.3179, 0], ["O", "4j", 0, 0.2964, 0.5], ["O", "8o", 0.1998, 0, 0.272]], "relaxed_in": "r²SCAN+U (U = 1 eV on Ce and 2.7 eV on Mo)", "before_relaxation": {"source": "a calculated one from the Alexandria database", "space_group": "Cmmm", "cell": {"a": 7.017, "b": 7.024, "c": 6.666}, "sites": [["Ce", "2a", 0, 0, 0], ["Zr", "4l", 0, 0.5, 0.2557], ["Mo", "2d", 0, 0, 0.5], ["O", "4i", 0, 0.3169, 0], ["O", "4j", 0, 0.2987, 0.5], ["O", "8o", 0.1984, 0, 0.2689]]}}, "notes_on_the_results": {"notes": ["Through its 6 O, Ce shares edges with 2 Mo, and corners with 8 Zr. Through its 6 O, Zr shares edges with 2 Zr, and corners with 4 Ce and 4 Mo. Through its 6 O, Mo shares edges with 2 Ce, and corners with 8 Zr.", "The formation energy is relative to Ce's fitted energy, ω-Zr (not its usual form), Mo's fitted energy and O₂'s fitted energy.", "Occupations of the f and d shells' natural orbitals, out of 1 for each spin, with U = 1 eV on Ce and 2.7 eV on Mo: Ce, majority 0.17, 0.12, 0.11, 0.03 × 3, 0.00 and minority 0.11 × 2, 0.07, 0.03 × 3, 0.00; Mo, majority 0.97, 0.94, 0.35 × 2, 0.26 and minority 0.32 × 2, 0.19, 0.15 × 2.", "The electrons with a U may settle in several states, and this is the lowest that a search found in this cell."]}, "run_times": {"relaxation_and_ground_state": ["The learned potential PET-MAD, first guess at the structure, which DFT may not use (12 atoms): 15 s on 4 vCPUs (Intel Xeon).", "r²SCAN+U single point, 12 runs: from 14 s (12 atoms, 32 k-points, light settings) to 80 s (12 atoms, 256 k-points, spin-polarised) on 4 vCPUs (Intel Xeon), summing to 6.7 min.", "r²SCAN+U single point (24 atoms, 128 k-points, spin-polarised): 35 s on 16 vCPUs (Intel Xeon).", "r²SCAN+U search for the lowest filling of the orbitals, 2 runs (spin-polarised, light settings): 27 s (24 atoms, 12 k-points) and 2.3 min (12 atoms, 3×3×3 k-mesh) on 4 vCPUs (Intel Xeon).", "r²SCAN+U relaxation (12 atoms, 108 k-points, spin-polarised, 7 steps): 46 s on 16 vCPUs (Intel Xeon).", "r²SCAN+U single point with band energies, 3 runs (24 atoms, 128 k-points, spin-polarised): from 43 s (bands at 9 k-points) to 64 s (bands at 93 k-points) on 16 vCPUs (Intel Xeon), summing to 2.7 min.", "Together these used 1.7 vCPU-hours."]}}